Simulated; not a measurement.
{"formula": "C14H12Br2O6Zn", "space_group": "C2/c", "property": "spin–orbit splittings at the band edges", "method": {"name": "r²SCAN with spin–orbit coupling", "program": "dft", "known_error": "In our tests on 11 semiconductors with no atom heavier than tellurium, r²SCAN's split-off energies were typically 5% under the measured ones (in Carrier and Wei, arXiv:cond-mat/0403409), while its gaps are usually too narrow, and its spin splittings have had only one test against measurement (Sakano et al., arXiv:1205.3005)."}, "notes": ["The bands, and so the gap, were made self-consistent with spin–orbit coupling, with no atom moved.", "The crystal has an inversion, which with time reversal keeps every level twofold, so no band's spins are split.", "Coordinates of k are in the reciprocal axes of the conventional cell.", "The remaining notes are on the crystal's structure and ground state.", "In a crystal of molecules, the gap in r²SCAN+rVV10 was typically 35 to 45% narrower than by G₀W₀ in our tests."], "values": {"r²SCAN_gap_without_the_coupling_eV": 3.66, "r²SCAN_gap_with_the_coupling_eV": 3.65, "valence_top_at": "near k = (0.11, 0.44, −0.5)", "conduction_bottom_at": "zone-boundary point k = (0.5, 0.5, −0.5)", "valence_spin_splitting_meV": 0, "valence_spin_splitting_coefficient_α_eV_Å": 0, "conduction_spin_splitting_meV": 0, "conduction_spin_splitting_coefficient_α_eV_Å": 0}, "structure": {"cell": {"a": 26.244, "b": 4.995, "c": 11.915, "beta": 104.89}, "sites": [["Zn", "4e", 0, 0.0543, 0.25], ["H", "8f", 0.0322, 0.2284, 0.5854], ["H", "8f", 0.0442, 0.389, 0.707], ["H", "8f", 0.0617, 0.3544, 0.0878], ["H", "8f", 0.1265, 0.0265, 0.1926], ["H", "8f", 0.1476, 0.4414, 0.8288], ["H", "8f", 0.2118, 0.1001, 0.9301], ["C", "8f", 0.0628, 0.3691, 0.3959], ["C", "8f", 0.0956, 0.3072, 0.0559], ["C", "8f", 0.1013, 0.426, 0.9541], ["C", "8f", 0.1315, 0.1187, 0.1138], ["C", "8f", 0.143, 0.3493, 0.9081], ["C", "8f", 0.1729, 0.0478, 0.0673], ["C", "8f", 0.1791, 0.159, 0.9646], ["O", "8f", 0.0306, 0.2215, 0.6676], ["O", "8f", 0.0332, 0.2497, 0.4468], ["O", "8f", 0.0598, 0.3175, 0.2885], ["Br", "8f", 0.2213, 0.2123, 0.6484]], "relaxed_in": "r²SCAN+rVV10", "starting_structure": "a measured one from the Crystallography Open Database"}, "ground_state": {"method": "r²SCAN+rVV10", "program": "dft", "energy_above_hull_meV_per_atom": 201, "magnetic_order": "none"}, "notes_on_the_results": {"notes": ["Without the coupling, neither edge is a threefold level that lies clear of the other bands, so no split-off energy is given."]}, "run_times": {"this_property": ["r²SCAN single point, 2 runs (70 atoms): 12 s (15 k-points) and 35 s (60 k-points) on 16 vCPUs (Intel Xeon).", "r²SCAN single point with band energies, 4 runs (70 atoms, 15 k-points): from 14 s (bands at 10 k-points) to 30 s (bands at 42 k-points) on 16 vCPUs (Intel Xeon), summing to 94 s.", "r²SCAN+SOC single point with band energies (70 atoms, 15 k-points, with a search for the band edges over many further k-points): 63 s on 16 vCPUs (Intel Xeon).", "Together these used 54 vCPU-minutes."]}}